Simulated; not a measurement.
{"formula": "SmRuGe", "space_group": "Pnma", "property": "plasma frequency and Fermi velocity", "method": {"name": "r²SCAN", "program": "Our DFT code and BoltzTraP2 26.3.1", "known_error": "In our tests on 28 metals, its plasma frequencies missed the measured ones by 13% in the median and were mostly too high, most of all in the magnets Fe and FeSn, at 1.7 and 2.6 times the measured."}, "notes": ["BoltzTraP2 interpolated the bands from 2634 irreducible k-points. The sums over the Fermi surface are at 300 K, without spin–orbit coupling. The plasma frequency is Drude's, unscreened. All electrons are taken to have one mean free path λ, which isn't calculated. Correlations that make electrons heavier are left out.", "The remaining notes are on the crystal's structure and ground state.", "A real form can lie above another if it is made at high pressure or temperature. DFT can also misrank two forms, as r²SCAN puts rutile above anatase, and hcp Co above bcc.", "Sm is calculated as trivalent, with its 4f electrons held in the core, so their moment and levels are left out. Its PAW file is pslibrary's, regenerated with an added f projector that was set by agreement with VASP."], "caution": "The crystal's structure or ground state is in some doubt; see the notes after the results.", "structure": {"cell": {"a": 7.182, "b": 4.514, "c": 7.128}, "sites": [["Sm", "4c", 0.0229, 0.25, 0.1883], ["Ru", "4c", 0.3497, 0.25, 0.9337], ["Ge", "4c", 0.196, 0.25, 0.6071]], "relaxed_in": "r²SCAN", "starting_structure": "a measured one from the Crystallography Open Database"}, "values": {"plasma_frequency_eV": 2.74, "rms_fermi_velocity_1e5_m_per_s": 2.87, "resistivity_times_mean_free_path_1e-16_ohm_m2": 20.4, "lowest_plasma_frequency_eV": 1.88, "highest_plasma_frequency_eV": 3.17, "resistivity_times_mean_free_path_along_best_axis_1e-16_ohm_m2": 16.3, "resistivity_times_mean_free_path_along_worst_axis_1e-16_ohm_m2": 36.3}, "ground_state": {"method": "r²SCAN", "program": "our DFT code", "energy_above_hull_meV_per_atom": 57, "magnetic_order_without_4f_moments": "none"}, "notes_on_the_results": {"notes": ["The plasma frequency is 3.17 eV along c, 2.99 along b and 1.88 along a, with a root mean square of 2.74. On their own k-mesh, these sums have 0.67 states per eV and atom at the Fermi level.", "The resistivity times λ is 16.3 × 10⁻¹⁶ Ω m² along c, 17.2 along b and 36.3 along a, with a harmonic mean of 20.4.", "The remaining notes are on the crystal's structure and ground state.", "The crystal lies 57 meV per atom above another structure of this formula, one from Alexandria in space group I4/mmm."]}, "run_times": {"this_property": ["Our DFT code, r²SCAN single point with band energies, 10 runs (12 atoms, 192 k-points): from 11 s (bands at 69 k-points) to 47 s (bands at 1,317 k-points) on 16 vCPUs (AMD EPYC), summing to 4.3 min.", "BoltzTraP2, band interpolation and Boltzmann transport, 5 runs (12 atoms, 6 bands): from 3 s (160 irreducible k-points) to 35 s (2,634 irreducible k-points) on 4 vCPUs (AMD EPYC), summing to 51 s.", "Together these used 72 vCPU-minutes."]}}